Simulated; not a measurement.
{"formula": "ZrNbO4", "space_group": "C2/m", "property": "orbital make-up of the electronic states", "method": {"name": "r²SCAN, with Löwdin's projections of the states", "program": "our DFT code", "known_error": "In our tests on 61 crystals, our DFT code and VASP agreed within 0.05 eV on a centre and 1 point on a share nine times in ten, but another choice of orbitals often changes a share by 10 to 60% of itself, and typically moves a centre by 0.1 eV, or by 0.3 for an early metal's d and 0.7 for a metal's p."}, "notes": ["Our DFT code projects the states on free atoms' orbitals, made orthogonal by Löwdin's method, and our own script averages over energy, so counts and shares are approximate.", "A shell's centre is the mean energy of the middle 80% of its filled states, over all its element's atoms, and its marks are the means around their 10% and 90% points. Its count includes its share of the bonds, so a formally empty shell has one too.", "What a shell has below the lowest energy that is counted, as in the 2s bands of N, O and F, is left out, so its count can be short.", "Energies are from the valence-band top, and states are counted down to −12 eV. A shell may have gaps between its marks, so its centre is a mean and needn't be a level. Weight in a distant band can pull a mark far out, and the centre too.", "The shares of the highest filled and the lowest empty state are means over any states that are degenerate with them. Those within 0.3 eV can differ, since a flatter band nearby can outweigh that state.", "The rest of the states lies in shells that aren't named, such as most elements' outer s, or in no orbital, as between the atoms. Most metals' empty p shells aren't projected on, so their neighbours' counts and shares take in part of that weight."], "caution": "The crystal's structure or ground state is in some doubt; see the notes after the results.", "values": {"filled_shells": {"Zr 4d": {"electrons_per_atom": 1.8, "centre_eV": -5.68, "lower_mark_eV": -7.2, "upper_mark_eV": -3.2}, "Nb 4d": {"electrons_per_atom": 2.8, "centre_eV": -4.86, "lower_mark_eV": -7.3, "upper_mark_eV": -0.2}, "O 2p": {"electrons_per_atom": 4.9, "centre_eV": -5.03, "lower_mark_eV": -7.0, "upper_mark_eV": -3.4}}, "shares_within_0.3_eV_of_the_valence_band_top_percent": {"Nb 4d": 69, "O 2p": 19, "Zr 4d": 7, "the rest": 4}, "shares_within_0.3_eV_of_the_conduction_band_bottom_percent": {"Nb 4d": 71, "O 2p": 17, "Zr 4d": 10, "the rest": 2}, "shares_of_the_highest_filled_state_percent": {"Nb 4d": 72, "O 2p": 21, "Zr 4d": 4, "the rest": 4}, "shares_of_the_lowest_empty_state_percent": {"Nb 4d": 70, "Zr 4d": 16, "O 2p": 13, "the rest": 1}}, "structure": {"cell": {"a": 13.451, "b": 3.884, "c": 6.87, "beta": 110.43}, "sites": [["Zr", "4i", 0.1924, 0, 0.2674], ["Nb", "4i", 0.0924, 0, 0.6643], ["O", "4i", 0.0561, 0, 0.334], ["O", "4i", 0.1416, 0, 0.9729], ["O", "4i", 0.2578, 0, 0.6501], ["O", "4i", 0.3732, 0, 0.3351]], "relaxed_in": "r²SCAN", "starting_structure": "a calculated one from the Open Quantum Materials Database"}, "ground_state": {"method": "r²SCAN", "program": "our DFT code", "energy_above_hull_meV_per_atom": 110, "magnetic_order": "none"}, "notes_on_the_results": {"notes": ["The remaining notes are on the crystal's structure and ground state.", "Another structure of this formula, one from the Materials Project in space group C2/c, lies 30 meV per atom below the crystal.", "In r²SCAN, a gap as narrow as this crystal's is often half the real one, or less."]}, "run_times": {"this_property": ["Our DFT code, r²SCAN single point with density of states (12 atoms, 320 k-points, 2,025-point k-mesh for the density of states): 31 s on 16 vCPUs (AMD EPYC)."]}}